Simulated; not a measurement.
{"formula": "LaIr2GaP", "space_group": "P4/nmm", "property": "surface energy and work function", "of": {"face": "(1 0 0)", "termination": "LaIr2GaP, with LaIr2GaP at 2.06 Å beneath it as cut"}, "method": {"name": "r²SCAN on a slab", "program": "dft", "known_error": "In our r²SCAN tests, work functions were 0.2 eV too low on average and up to 0.7 (37 faces of 16 crystals), and five elements' mean surface energies within 21% of measurement; compounds' are untested."}, "notes": ["The surface stress is rough: in our test on one face of a metal, it went from 0.8 to 1.9 N/m with the mesh and the thickness.", "The cut breaks 14.0 La–Ir (3.09 to 3.32 Å), 9.3 La–P (3.18 Å), 4.7 Ga–Ga (2.91 Å), 4.7 Ir–Ga (2.59 Å), 4.7 Ir–Ir (2.91 Å), 4.7 Ir–P (2.45 Å) and 4.7 La–Ga (3.31 Å) bonds per nm², for the two new faces together.", "The slab is bare and stoichiometric. A learned potential (PET-OMat) chose its cut and starting positions, from which r²SCAN relaxed it. A reconstruction may have been missed, and no other thickness was tried.", "The values leave out spin–orbit coupling."], "structure": {"origin_choice": 2, "cell": {"a": 4.122, "c": 10.404}, "sites": [["La", "2c", 0.25, 0.25, 0.2507], ["Ir", "2a", 0.75, 0.25, 0], ["Ir", "2c", 0.25, 0.25, 0.6507], ["Ga", "2b", 0.75, 0.25, 0.5], ["P", "2c", 0.25, 0.25, 0.872]], "relaxed_in": "r²SCAN", "starting_structure": "a guess, made by putting other elements into another crystal's structure, and relaxing or resizing it with learned potentials", "slab": {"atoms": 30, "thickness_A": 12.4, "surface_cell": {"a": 4.12, "b": 10.4, "gamma": 90.0}}}, "values": {"surface_energy_J_per_m2": 1.12, "work_function_eV": 3.81, "tensile_surface_stress_averaged_over_directions_N_per_m": 3.0, "outer_atoms_move_out_from_slab_middle_A": {"La": 0.0, "Ir": {"least": -0.33, "greatest": 0.11}, "Ga": 0.18, "P": 0.04}}, "ground_state": {"method": "r²SCAN", "program": "dft", "energy_above_hull_meV_per_atom": 23, "magnetic_order": "none"}, "run_times": {"this_property": ["The learned potential PET-OMat, first guess at the structure, which DFT may not use (10 atoms): 9 s on 4 vCPUs (AMD EPYC).", "The learned potential PET-OMat, screening and relaxations of candidate slabs, 3 runs (at most 112 atoms): from 27 s (1 face) to 4.0 min (13 faces) on 16 vCPUs (AMD EPYC), summing to 5.7 min.", "r²SCAN relaxation in a fixed cell, 3 runs (cell with vacuum): from 42 s (20 atoms, 81 k-points, 5 steps) to 2.3 min (50 atoms, 28 k-points, 6 steps) on 16 vCPUs (Intel Xeon), summing to 3.9 min.", "r²SCAN single point, 6 runs: from 21 s (10 atoms, 1,372 k-points) to 1.8 min (20 atoms, 196 k-points, cell with vacuum) on 16 vCPUs (Intel Xeon), summing to 6.0 min.", "Together these used 4.2 vCPU-hours.", "These runs were for 3 cuts of its faces together."]}}